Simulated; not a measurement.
{"reaction": "HfCp2Cl2 + H2O → HfCp2Cl(OH) + HCl", "what": "Exchange of Cl in dichlorobis(cyclopentadienyl)hafnium with H2O, in the gas", "ligands": {"Cp": "cyclopentadienyl", "OH": "hydroxo"}, "about": "Each species is calculated as one uncharged molecule in vacuum, in its lowest form found, whatever its form in a real solid, liquid or vapour. Molecules are chosen to fill series, and some have never been made.", "series": ["Exchange of Cl in MCp2Cl2 with H2O, in the gas", "Exchange of Cl in HfCp2Cl2 with a co-reactant, in the gas"], "method": {"program": "The DFT code, in Gaussian basis sets, with all electrons and scalar relativity (X2C).", "structures": "Shapes, conformers and spins were searched with the learned potential OrbMol-v2. The lowest few of each spin were then relaxed in PBE0-D3(BJ), which also gave the harmonic vibrations. That used x2c-TZVPPall on C and H, and the energies' basis on other atoms.", "energies": "Single points on those structures, each with a search for lower electronic states, in x2c-TZVPPall (quadruple zeta from K on) with added diffuse functions, and with no counterpoise correction. Open shells are unrestricted, and so is a singlet where that lowers it. Each species has the spin that is lowest in ωB97M-V, which is the main method. ωB97M(2) is a double hybrid.", "CCSD(T)": "On restricted Hartree–Fock orbitals, in x2c-TZVPPall, plus MP2's change on going to x2c-QZVPPall with added diffuse functions. Hf to Hg instead have cc-pwCVTZ-PP and cc-pwCVQZ-PP, with core potentials. The valence is correlated, with any shells just under it, and the rest is frozen. It isn't extrapolated to a complete basis.", "thermal_terms": "An ideal gas at 1 bar, of rigid rotors with PBE0-D3(BJ)'s unscaled harmonic vibrations. The entropy of modes under about 100 cm⁻¹ is damped by Grimme's formula. Only one conformer counts, so entropies and free energies of floppy molecules are rough. All the methods share these terms, and the spin–orbit shift.", "charges_and_bond_orders": "Intrinsic charges and spin populations come from the DFT code's own form of intrinsic atomic orbitals, and bond orders are Wiberg–Mayer indices in similar orbitals.", "spin_orbit_coupling": "Its shift is that of self-consistent two-component PBE0, in a triple-zeta basis with spin–orbit core potentials on heavy atoms. A light degenerate radical has its first-order lowering instead, and a free F, Cl or Br atom has its hydride's shift plus that lowering (an atom's from the DFT code's built-in PBE atom)."}, "check_against_measurements": "This reaction counts as unchecked, as the check had too few cases like it. On 30 measured exchange enthalpies (nearly all the mean, per ligand, of replacing all of a centre's halides, methyls or hydrides with HF or water), ωB97M-V is off by a mean of 5 kJ/mol (11%), and passes the marks that were set beforehand.", "check_of_the_search": "Of 139 random reactions that were searched again, with 2.5 times the effort and other random starts, 0 of 263 species and 2 of 32 saddles came out over 4 kJ/mol lower. The largest fall in a barrier was 41 kJ/mol (13%). The reaction enthalpies moved by a mean of 0.1 kJ/mol (0.04%). That leaves out 1 whose repeat hadn't ended.", "products_less_reactants": {"enthalpy_at_298_K_kJ_per_mol": {"ωB97M-V": 45.2, "PBE0-D3(BJ)": 50.9, "r²SCAN-D4": 40.9, "ωB97M(2)": 46.8, "CCSD(T)": 43.5}, "agreement": "The 5 values agree on its sign. They span 10 kJ/mol, or 22% of ωB97M-V's.", "its_parts_kJ_per_mol": {"ωB97M-V electronic energy": 54.2, "spin–orbit shift": 0.0, "PBE0-D3(BJ) zero-point energy": -8.4, "heating to 298 K": -0.6}, "PBE0-D3(BJ)_entropy_at_298_K_J_per_mol_K": 3, "ωB97M-V_Gibbs_energy_at_1_bar_kJ_per_mol": {"298 K": 44, "500 K": 43, "700 K": 41}, "D3(BJ)_dispersion's_part_of_PBE0's_value_kJ_per_mol": 4.7}, "barrier": {"path": "One step, in the reactant's spin, in which one molecule of the co-reactant binds to the centre, and passes a hydrogen to the leaving ligand's donor atom. No other mechanism was searched, and one may be faster. Any complex of the two reactants isn't calculated here. Where a Lewis acid meets a base such as NH3 or H2O, the barrier from their complex can be higher by 100 kJ/mol or more.", "search": "It's the lowest found in 32 tries with the learned potential OrbMol-v2, refined in PBE0-D3(BJ). It was followed downhill to both sides in PBE0-D3(BJ) too. ", "check_against_measurements": "This kind of step is unchecked, as the check had no such case. A check on 9 measured activation energies (of β-hydride elimination from alkyls of B, Al and Ga, and of the decay of SiH4, Si2H6 and GeH4) missed its marks, as only 5 gave a saddle in PBE0. With ωB97M-V added for such saddles, 9 of the same cases give one, and ωB97M-V is off by a mean of 10 kJ/mol (6.3%), and most on Si2H6, whose saddle lies under its products. Its changes between like molecules are 83% off, and too few are clear for a verdict.", "notes": ["In enthalpy the saddle lies below the separate products, so parting those takes more than this barrier."], "from_the_separate_reactants_to_the_saddle_without_tunnelling": {"enthalpy_at_298_K_kJ_per_mol": {"ωB97M-V": 24.0, "PBE0-D3(BJ)": 24.1, "r²SCAN-D4": 19.4, "ωB97M(2)": 30.1, "CCSD(T)": 30.9}, "agreement": "The 5 values agree on its sign. They span 12 kJ/mol, or 48% of ωB97M-V's.", "its_parts_kJ_per_mol": {"ωB97M-V electronic energy": 26.1, "spin–orbit shift": 0.1, "PBE0-D3(BJ) zero-point energy": 4.0, "heating to 298 K": -6.2}, "PBE0-D3(BJ)_entropy_at_298_K_J_per_mol_K": -158, "ωB97M-V_Gibbs_energy_at_1_bar_kJ_per_mol": {"298 K": 71, "500 K": 104, "700 K": 136}, "D3(BJ)_dispersion's_part_of_PBE0's_value_kJ_per_mol": -9.6}, "saddle_in_PBE0-D3(BJ)": {"imaginary_wavenumber_cm⁻¹": 90, "breaking": [{"bond": "O–H", "length_Å": 1.064, "order": 0.55}, {"bond": "Hf–Cl", "length_Å": 3.454, "order": 0.12}], "forming": [{"bond": "Cl–H", "length_Å": 1.734, "order": 0.32}, {"bond": "Hf–O", "length_Å": 2.162, "order": 0.49}], "moving_hydrogen's_intrinsic_charge_e": 0.34, "centre's_intrinsic_charge_e": 1.36, "atoms_Å": "Hf 0.000 0.000 0.000; C -2.432 0.053 -0.410; C -2.040 -1.291 -0.603; C -1.198 -1.345 -1.729; C -1.090 -0.035 -2.254; C -1.858 0.821 -1.446; H -3.054 0.444 0.379; H -2.340 -2.132 0.002; H -0.703 -2.221 -2.116; H -0.492 0.249 -3.105; H -1.961 1.891 -1.541; C 1.575 -0.238 1.920; C 0.509 0.564 2.366; C -0.663 -0.220 2.362; C -0.310 -1.523 1.937; C 1.070 -1.531 1.657; H 2.592 0.085 1.760; H 0.546 1.616 2.603; H -1.646 0.129 2.634; H -0.973 -2.369 1.858; H 1.638 -2.365 1.277; Cl 1.889 -0.739 -1.301; Cl -1.425 2.962 1.061; O 0.781 1.999 -0.264; H 0.023 2.601 0.178; H 1.024 2.320 -1.134"}}, "rates": {"method": "Transition-state theory for this one path, with no tunnelling or recrossing, for a free precursor molecule in 100 Pa of the co-reactant. It's capped where the step or its reverse would outrun the collisions of hard spheres 5 Å across. Where the two bind by over about 90 kJ/mol, most of the precursor can be held as their complex, and reacts more slowly than this. It's the forward rate alone, in the high-pressure limit, so a small molecule at a reactor's pressure can be far slower, and a surface far faster. The rates aren't checked against measurements, and an error of 10 kJ/mol changes one 8-fold at 300 °C. The methods share their entropies, whose error can be tenfold too, and isn't in the spread.", "200 °C": {"log10_of_the_rate_per_s": {"ωB97M-V": -1.0, "PBE0-D3(BJ)": -1.0, "r²SCAN-D4": -0.5, "ωB97M(2)": -1.7, "CCSD(T)": -1.8}, "spread_across_methods_in_powers_of_ten": 1.3, "in_ωB97M-V": {"set_by": "the saddle", "ΔH_kJ_per_mol": 23, "log10_of_the_prefactor_of_exp(−ΔH/RT)_per_s": 1.6}}, "300 °C": {"log10_of_the_rate_per_s": {"ωB97M-V": -0.5, "PBE0-D3(BJ)": -0.5, "r²SCAN-D4": -0.1, "ωB97M(2)": -1.0, "CCSD(T)": -1.1}, "spread_across_methods_in_powers_of_ten": 1.1, "in_ωB97M-V": {"set_by": "the saddle", "ΔH_kJ_per_mol": 24, "log10_of_the_prefactor_of_exp(−ΔH/RT)_per_s": 1.7}}, "400 °C": {"log10_of_the_rate_per_s": {"ωB97M-V": -0.1, "PBE0-D3(BJ)": -0.1, "r²SCAN-D4": 0.3, "ωB97M(2)": -0.6, "CCSD(T)": -0.6}, "spread_across_methods_in_powers_of_ten": 0.9, "in_ωB97M-V": {"set_by": "the saddle", "ΔH_kJ_per_mol": 24, "log10_of_the_prefactor_of_exp(−ΔH/RT)_per_s": 1.8}}}, "species": [{"species": "HfCp2Cl2", "name": "dichlorobis(cyclopentadienyl)hafnium", "formula": "C10H10Cl2Hf", "spin": "singlet", "starts_relaxed": {"by the learned potential": 32, "by DFT, until clearly higher": 1}, "in_PBE0-D3(BJ)": {"bonds_to_the_centre": [{"ligand": "Cp", "count": 2, "binds": "by 5 of its 5 possible donor atoms", "distances_Å": {"Hf–C": [2.48, 2.489, 2.502, 2.516, 2.519]}, "sum_of_those_bonds'_orders": 1.29, "ligand's_intrinsic_charge_e": -0.21}, {"ligand": "Cl", "count": 2, "distances_Å": {"Hf–Cl": 2.398}, "bond_order": 0.89, "relaxed_force_constant_N_per_m": 180, "ligand's_intrinsic_charge_e": -0.4}], "angles_degrees": {"Cl–Hf–Cl": [99], "Cl–Hf–Cp": [105, 106, 107], "Cp–Hf–Cp": [129]}, "centre's_charge_e": {"intrinsic": 1.22, "Bader": 2.26}, "dipole_moment_D": 4.44, "highest_filled_level_eV": -6.93, "orbital_gap_eV": 5.45, "zero_point_energy_kJ_per_mol": 452.5, "entropy_at_298_K_J_per_mol_K": 475, "strongest_harmonic_infrared_bands_[cm⁻¹,km/mol]": [[326, 41], [336, 34], [834, 283], [841, 58], [1042, 28]], "atoms_Å": "Hf 0.000 0.000 0.000; C -2.321 0.291 -0.889; C -2.117 -1.090 -0.726; C -1.111 -1.494 -1.638; C -0.727 -0.360 -2.385; C -1.455 0.743 -1.913; H -2.993 0.908 -0.315; H -2.633 -1.728 -0.026; H -0.726 -2.494 -1.762; H 0.038 -0.335 -3.143; H -1.348 1.764 -2.242; C 1.549 -0.573 1.898; C 0.324 -0.222 2.487; C -0.644 -1.168 2.089; C 0.004 -2.135 1.281; C 1.353 -1.761 1.155; H 2.470 -0.016 1.963; H 0.140 0.653 3.088; H -1.684 -1.169 2.377; H -0.457 -3.001 0.835; H 2.103 -2.269 0.570; Cl 2.063 0.312 -1.183; Cl -0.362 2.255 0.732"}}, {"species": "H2O", "name": "water", "formula": "H2O", "smiles": "O", "spin": "singlet"}, {"species": "HfCp2Cl(OH)", "name": "chlorobis(cyclopentadienyl)(hydroxo)hafnium", "formula": "C10H11ClHfO", "spin": "singlet", "starts_relaxed": {"by the learned potential": 32, "by DFT, until clearly higher": 2}, "in_PBE0-D3(BJ)": {"bonds_to_the_centre": [{"ligand": "Cp", "count": 1, "binds": "by 5 of its 5 possible donor atoms", "distances_Å": {"Hf–C": [2.497, 2.504, 2.515, 2.528, 2.535]}, "sum_of_those_bonds'_orders": 1.21, "ligand's_intrinsic_charge_e": -0.27}, {"ligand": "Cp", "count": 1, "binds": "by 5 of its 5 possible donor atoms", "distances_Å": {"Hf–C": [2.492, 2.516, 2.52, 2.521, 2.522]}, "sum_of_those_bonds'_orders": 1.22, "ligand's_intrinsic_charge_e": -0.25}, {"ligand": "Cl", "count": 1, "distances_Å": {"Hf–Cl": 2.418}, "bond_order": 0.83, "relaxed_force_constant_N_per_m": 170, "ligand's_intrinsic_charge_e": -0.44}, {"ligand": "OH", "count": 1, "distances_Å": {"Hf–O": 1.964}, "bond_order": 0.98, "relaxed_force_constant_N_per_m": 296, "ligand's_intrinsic_charge_e": -0.38}], "angles_degrees": {"Cl–Hf–Cp": [106], "Cl–Hf–O": [100], "Cp–Hf–Cp": [129], "Cp–Hf–O": [104, 107]}, "centre's_charge_e": {"intrinsic": 1.35, "Bader": 2.35}, "dipole_moment_D": 3.58, "highest_filled_level_eV": -6.76, "orbital_gap_eV": 6.02, "zero_point_energy_kJ_per_mol": 482.9, "entropy_at_298_K_J_per_mol_K": 480, "strongest_harmonic_infrared_bands_[cm⁻¹,km/mol]": [[362, 84], [549, 241], [826, 278], [833, 58], [3957, 77]], "atoms_Å": "Hf 0.000 0.000 0.000; C -1.173 0.342 -2.185; C -1.656 1.365 -1.350; C -2.388 0.771 -0.304; C -2.382 -0.627 -0.508; C -1.630 -0.895 -1.666; H -0.573 0.478 -3.071; H -1.453 2.417 -1.458; H -2.858 1.296 0.513; H -2.844 -1.366 0.128; H -1.443 -1.870 -2.088; C 1.118 -2.162 -0.534; C 1.516 -1.267 -1.558; C 2.309 -0.267 -0.976; C 2.425 -0.550 0.408; C 1.710 -1.728 0.671; H 0.501 -3.039 -0.657; H 1.245 -1.336 -2.600; H 2.733 0.588 -1.480; H 2.939 0.058 1.134; H 1.559 -2.171 1.642; Cl 0.768 2.255 0.415; O -0.534 -0.511 1.820; H -1.374 -0.293 2.217"}}, {"species": "HCl", "name": "hydrogen chloride", "formula": "HCl", "smiles": "Cl", "spin": "singlet"}], "run_times": ["search over shapes, conformers and spins, with the learned potential OrbMol-v2, 4 runs (2 to 24 atoms): 9 to 183 s each on 4 vCPUs (AMD EPYC).", "PBE0-D3(BJ) relaxations and vibrations, in the DFT code, 2 runs (23 to 24 atoms): 223 to 325 s each on 16 vCPUs (AMD EPYC).", "single points in four functionals, with PBE0's charges and bond orders, in the DFT code, 3 runs (23 to 26 atoms): 104 to 136 s each on 16 vCPUs (AMD EPYC).", "PBE0-D3(BJ) relaxations and vibrations, in the DFT code, 2 runs (2 to 3 atoms): 4 to 7 s each on 4 vCPUs (AMD EPYC).", "single points in four functionals, with PBE0's charges and bond orders, in the DFT code, 2 runs (2 to 3 atoms): 8 to 13 s each on 4 vCPUs (AMD EPYC).", "PBE0 single points without and with spin–orbit coupling, in the DFT code, 2 runs (23 to 24 atoms): 17 to 20 s each on 8 vCPUs (AMD EPYC).", "CCSD(T) in a triple-zeta basis, and MP2 in a quadruple-zeta one, in the DFT code, 2 runs (23 to 24 atoms): 49 to 52 s each on one H200.", "PBE0 single points without and with spin–orbit coupling, in the DFT code, 2 runs (2 to 3 atoms): 3 s each on 4 vCPUs (AMD EPYC).", "CCSD(T) in a triple-zeta basis, and MP2 in a quadruple-zeta one, in the DFT code, 2 runs (2 to 3 atoms): 3 s each on 4 vCPUs (AMD EPYC).", "search for the saddle point, with the learned potential OrbMol-v2 (26 atoms): 725 s on 4 vCPUs (AMD EPYC).", "PBE0-D3(BJ) saddle search and vibrations, in the DFT code (26 atoms): 695 s on 16 vCPUs (AMD EPYC).", "PBE0 single points without and with spin–orbit coupling, in the DFT code (26 atoms): 15 s on 16 vCPUs (AMD EPYC).", "CCSD(T) in a triple-zeta basis, and MP2 in a quadruple-zeta one, in the DFT code (26 atoms): 87 s on one H100."]}